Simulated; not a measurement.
{"formula": "BiSbO3", "space_group": "Pnnm", "property": "surface energy and band edges", "of": {"face": "(1 0 0)", "termination": "Bi, with Sb at 0.43 Å beneath it as cut"}, "method": {"name": "r²SCAN+rVV10 on a slab, with HSE06 for the band edges that are marked so", "program": "dft", "known_error": "In our tests on ten faces, ionisation energies were on average 0.4 eV off in HSE06 and 0.8 in r²SCAN, and up to 1.1 and 1.7 too low (MgO), and seven faces' affinities 0.3 and 0.4 eV off on average, and up to 0.9 and 1.2; the surface energy is untested."}, "notes": ["Layers, chains or molecules can stay where the learned potential left them, with forces under the limit, so the outer atoms' moves are unsure.", "The cut isn't flat, but goes round some atoms.", "The cut breaks 3.3 Bi–O (2.08 Å) bonds per nm², for the two new faces together.", "The slab is bare and stoichiometric. A learned potential (PET-OMat) chose its cut and starting positions, from which r²SCAN+rVV10 relaxed it, with its middle held. A reconstruction may have been missed.", "The remaining notes are on the crystal's structure and ground state.", "Without spin–orbit coupling, a wide gap in r²SCAN+rVV10 of an oxide of Bi is typically within about 10% of the measured edge of absorption.", "With spin–orbit coupling a gap in r²SCAN+rVV10 is usually too narrow, so it needn't be nearer the real one than the gap without."], "caution": "Some of these results are doubtful; see the notes after them.", "values": {"surface_energy_J_per_m2": 0.34, "ionisation_energy_eV": 5.06, "electron_affinity_eV": 1.87, "ionisation_energy_hse06_eV": 5.43, "electron_affinity_hse06_eV": 1.63, "gap_at_face_eV": 3.18, "tensile_surface_stress_averaged_over_directions_N_per_m": 0.0, "outer_atoms_move_out_from_slab_middle_A": {"Bi": 0.0}}, "structure": {"cell": {"a": 5.78, "b": 14.2, "c": 4.263}, "sites": [["Bi", "4g", 0.237, 0.0923, 0], ["Sb", "4g", 0.1883, 0.3554, 0], ["O", "4g", 0.0896, 0.2257, 0], ["O", "4g", 0.1383, 0.5984, 0], ["O", "4g", 0.4032, 0.8751, 0]], "relaxed_in": "r²SCAN+rVV10", "starting_structure": "a guess, made by putting other elements into another crystal's structure, and relaxing or resizing it with learned potentials", "slab": {"atoms": 60, "thickness_A": 17.3, "surface_cell": {"a": 4.26, "b": 14.2, "gamma": 90.0}}}, "ground_state": {"method": "r²SCAN+rVV10", "program": "dft", "energy_above_hull_meV_per_atom": 89, "magnetic_order": "none"}, "notes_on_the_results": {"notes": ["Relaxing forms new Bi–O bonds of 2.07 Å in place of severed ones.", "It moves O atoms by up to 2.4 Å, so the values are of a face that has rearranged, and may no longer end as it was cut.", "The values leave out spin–orbit coupling, which takes the crystal's gap from 3.18 to 2.87 eV, and can move both band edges.", "The remaining notes are on the crystal's structure and ground state.", "The crystal's relaxation began in space group P2_1/c with 20 atoms in the primitive cell, and ended within 0.03 Å of the higher symmetry of space group Pnnm.", "Learned potentials relaxed some other structures of this formula and put them higher, and DFT didn't calculate them, so one may still be lower."]}, "run_times": {"this_property": ["The learned potential PET-OMat, first guess at the structure, which DFT may not use (20 atoms): 10 s on 4 vCPUs (Intel Xeon).", "The learned potential PET-OMat, screening and relaxations of candidate slabs, 2 runs (at most 128 atoms): 81 s (1 face) and 6.0 min (12 faces) on 16 vCPUs (AMD EPYC).", "r²SCAN+rVV10 relaxation in a fixed cell, 4 runs (cell with vacuum): from 12 s (20 atoms, 12 k-points, 6 steps) to 84 s (40 atoms, 8 k-points, 9 steps) on 16 vCPUs, summing to 3.3 min.", "r²SCAN+rVV10 single point, 4 runs (cell with vacuum): from 10 s (20 atoms, 20 k-points) to 53 s (40 atoms, 20 k-points) on 16 vCPUs (Intel Xeon), summing to 2.2 min.", "r²SCAN+rVV10 single point, 4 runs: from 19 s (20 atoms, 9 k-points, cell with vacuum) to 50 s (40 atoms, 3 k-points, cell with vacuum) on 4 vCPUs (Intel Xeon), summing to 2.3 min.", "r²SCAN+rVV10 single point with band energies, 2 runs (cell with vacuum): 85 s (40 atoms, 20 k-points, bands at 46 k-points) and 1.9 min (60 atoms, 10 k-points, bands at 21 k-points) on 16 vCPUs (Intel Xeon).", "r²SCAN+rVV10 single point with band energies, 2 runs (20 atoms, bands at 1 k-point): 16 s (18 k-points) and 17 s (20 k-points) on 4 vCPUs (Intel Xeon).", "HSE06 single point with band energies (20 atoms, 18 k-points, bands at 3 k-points): 25 s on 16 vCPUs (AMD EPYC).", "HSE06 single point, 2 runs (cell with vacuum): 32 s (20 atoms, 9 k-points) and 65 s (40 atoms, 3 k-points) on 16 vCPUs (Intel Xeon).", "Together these used 5.1 vCPU-hours.", "These runs were for 2 cuts of its faces together."]}}